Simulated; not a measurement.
{"formula": "Ti2VPd", "space_group": "P4_2/mmc", "property": "a calculation that gave no result", "of": {"calculation": "the spins' linear response", "settings": {"transition": "Néel", "functional": "r2SCAN"}}, "method": {"name": "the spins' linear response, for the crystal as relaxed in r²SCAN", "program": "dft"}, "notes": ["The remaining notes are on the crystal's structure and ground state.", "r²SCAN can give a metal moments that are too large, or that the real one lacks, and can choose the wrong order."], "structure": {"cell": {"a": 4.984, "c": 4.94}, "sites": [["Ti", "4j", 0.2539, 0, 0], ["V", "2f", 0.5, 0.5, 0.25], ["Pd", "2c", 0, 0.5, 0]], "relaxed_in": "r²SCAN", "starting_structure": "a calculated one from the Open Quantum Materials Database"}, "ground_state": {"method": "r²SCAN", "program": "dft", "energy_above_hull_meV_per_atom": 66, "magnetic_order": "antiferromagnetic"}, "notes_on_the_results": {"notes": ["The calculation in r²SCAN gave no ordering temperature. The response couldn't be completed, as happens where a moment dies on the finer mesh or the state is unstable, so there are no values.", "The remaining notes are on the crystal's structure and ground state.", "The crystal lies 66 meV per atom above another structure of this formula, one from OQMD in space group P4/mmm."]}, "run_times": {"this_calculation": ["r²SCAN single point (8 atoms, 128 k-points, spin-polarised, light settings): 20 s on 4 vCPUs (Intel Xeon).", "r²SCAN single point with exchange couplings, stopped by an error (8 atoms, 686 k-points, spin-polarised): 4.9 min on 16 vCPUs (Intel Xeon).", "Together these used 79 vCPU-minutes."]}}